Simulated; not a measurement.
{"formula": "Ca3Au2Zn", "space_group": "Pnma", "property": "Bader charges", "method": {"name": "r²SCAN, with Bader's analysis of the density", "program": "our DFT code", "known_error": "In our tests on over 100 crystals, our DFT code's and VASP's mean charges of an element differed by 0.01 e in the median, and by about 0.3 e at most, in perchlorates, where our DFT code's match a calculation with all the electrons."}, "notes": ["Sites are numbered by element in the order of the structure's list, and are given only where an element's atoms differ by 0.05 e or more.", "A Bader charge is not an oxidation state: in a salt it's usually smaller, and in an alloy it also counts how the atoms share the space.", "Our own script averages the atoms' charges, and gives any maximum of the density on a bond between two like atoms of a non-metal or metalloid to those atoms.", "Electrons between the atoms, as in an electride, count as an atom's unless the density has a maximum there.", "The values leave out spin–orbit coupling."], "values": {"mean_charges_e": {"Ca": 1.36, "Au": -1.85, "Zn": -0.4}, "charges_of_unlike_sites_e": {"Au1": -1.93, "Au2": -1.77}, "mean_basin_volumes_Å3": {"Ca": 15.9, "Au": 41.8, "Zn": 23.4}}, "structure": {"cell": {"a": 11.908, "b": 4.339, "c": 11.981}, "sites": [["Ca", "4c", 0.0513, 0.25, 0.1226], ["Ca", "4c", 0.2052, 0.25, 0.8056], ["Ca", "4c", 0.3757, 0.25, 0.0637], ["Au", "4c", 0.308, 0.25, 0.4948], ["Au", "4c", 0.4778, 0.25, 0.8151], ["Zn", "4c", 0.128, 0.25, 0.3697]], "relaxed_in": "r²SCAN", "starting_structure": "a calculated one from the Alexandria database"}, "ground_state": {"method": "r²SCAN", "program": "our DFT code", "energy_above_hull_meV_per_atom": 19, "magnetic_order": "none"}, "run_times": {"this_property": ["Our DFT code, r²SCAN single point with Bader charges (24 atoms, 144 k-points): 85 s on 16 vCPUs (Intel Xeon)."]}}